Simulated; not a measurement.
{"formula": "Te3Se", "space_group": "C2/m", "property": "optical response and colour of a metal", "method": {"name": "r²SCAN+rVV10", "program": "dft", "known_error": "In our tests on 21 metals, its reflectance near 633 nm missed the measured one by 4 percentage points in the median, but by 19 to 28 in copper, TiN and AuAl₂, and in an earlier test by 38 in VN."}, "notes": ["The spectrum is that of independent particles, without local fields or spin–orbit coupling. The free electrons' damping isn't calculated, but taken as 0.1 eV. The transitions between bands are smeared by 0.1 eV, and their lifetimes, which would smooth peaks and dips, are left out.", "A reflectance is a flat surface's at normal incidence, and the colour is that of its mirror reflection in daylight. They and ε are means over polarisations. The film is free-standing and has that mean ε, and the sunlight is AM1.5G. The sphere is far smaller than the wavelength, and a value for a range is a mean over photon energy.", "The lowest plasmon is taken as the first energy at which ε₁ rises through zero with an ε₂ under 2, or under 5 if that zero is sharp. The strongest peak of energy loss can lie far higher."], "values": {"unscreened_plasma_energy_of_free_electrons_eV": 9.09, "least_unscreened_plasma_energy_over_polarisations_eV": 6.14, "polarisation_of_plasmon_and_onset": "in the direction in which the crystal conducts best", "lowest_plasmon_eV": 5.86, "interband_onset_eV": null, "reflectance_percent": {"450 nm": 92, "550 nm": 92, "633 nm": 92, "650 nm": 92}, "permittivity_at_633_nm": {"ε1": -35, "ε2": 11}, "interband_ε2": {"0.5 eV": 105, "0.75 eV": 30, "1 eV": 14, "1.25 eV": 23, "1.5 eV": 37, "2 eV": 9.6, "3 eV": 2.2, "5 eV": 0.82}, "plasmonic_quality_−ε1/ε2_at_633_nm": 3.0, "colour_CIELAB": {"L*": 97, "a*": 0, "b*": 0, "C*": 0}, "sunlight_absorbed_by_an_opaque_piece_percent": 10, "daylight_through_a_10_nm_film_percent": 21, "width_of_hyperbolic_range_eV": 0.2, "absorption_of_a_small_sphere_in_water_um2_per_um3": {"400 to 700 nm": 3.7, "700 to 1350 nm": 0.99}, "mean_interband_ε2_from_800_to_2500_nm": 33}, "structure": {"cell": {"a": 7.607, "b": 4.292, "c": 7.832, "beta": 112.33}, "sites": [["Te", "2a", 0, 0, 0], ["Te", "4i", 0.2193, 0, 0.7406], ["Se", "2d", 0, 0.5, 0.5]], "relaxed_in": "r²SCAN+rVV10", "starting_structure": "a calculated one from the Alexandria database"}, "ground_state": {"method": "r²SCAN+rVV10", "program": "dft", "energy_above_hull_meV_per_atom": 98, "magnetic_order": "none"}, "notes_on_the_results": {"notes": ["The free electrons' plasma energy is 9.09 eV (10.3 at 48° from c, 10.2 along b and 6.1 at 26° from a). The plasmon is given for light polarised in the direction in which the crystal conducts best. With the transitions between bands, the lowest plasmon lies at 5.86 eV, where that polarisation's ε₁ rises through zero and ε₂, with the free electrons' part, is 0.75.", "Up to 8 eV, the mean ε₂ of the transitions between bands has a local peak of 42 at 1.4 eV. For light polarised in the direction in which the crystal conducts best, the ε₂ of the transitions between bands is already over 1 at 0.3 eV, the lowest energy that is looked at, so no onset is given. But it falls under 1 higher up. Counting only energies below 5 eV, it stays there longest from 3.29 eV, and that stretch ends at 6.38 eV. A clear window, in which it stays under 1 just above the plasmon, is looked for only where the plasmon lies under 5 eV.", "At 633 nm, by axis, ε is −36 + 26i at 29° from c, −34 + 4.0i along b and −34 + 4.3i at 51° from a. Depending on the polarisation, the reflectance runs from 83 to 96%, a contrast of 13 points.", "Between 0.5 and 5 eV, a small sphere of it in water absorbs with its most prominent peak at 4.50 eV, where its cross-section for each volume is 462 μm² per μm³ and ε is −3.5 + 0.86i for the polarisation that absorbs most. The sphere's plasmon needs ε₁ near −3.5 and a small ε₂.", "From 1.05 eV to 1.25 eV the crystal is hyperbolic: ε₁ is negative for one polarisation and positive for another, and in both larger in size than ε₂. The loss matters least at 1.14 eV, where ε is −105 + 18i at 51° from c and 35 + 22i at 29° from a. Its lower end is set by the positive ε₁, and just beyond it ε is 13 + 14i at 28° from a. Its upper end is set by the positive ε₁, and just beyond it ε is 56 + 57i at 28° from a."]}, "run_times": {"this_property": ["r²SCAN+rVV10 single point with independent-particle optics (4 atoms, 500 k-points, 33 empty bands): 27 min on 4 vCPUs (AMD EPYC)."]}}